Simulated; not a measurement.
{"formula": "Si3P4", "space_group": "P-43m", "property": "point defect", "of": {"defect": "Al on Si's site"}, "method": {"name": "HSE06 supercell at one k-point, with the atoms held where r²SCAN left them after a search in PBEsol, and corrected for its size", "program": "VASP 6.6.1, with our DFT code for the band gap and the permittivities, and pydefect 0.10.1 for the correction"}, "notes": ["Charges from +1 to −1 were calculated, in a supercell of 56 atoms whose images lie 10.2 Å apart. There, at one mean-value k-point, away from Γ, VASP relaxed eight defect structures with PBEsol, and then, with r²SCAN, the best at each charge that the defect held. A relaxation stops, often at its first step in the second functional, once it is predicted to gain under 4 meV more in the first or 8 meV in the second, and that gain is counted. One that runs out of steps may have up to 50 meV left. The size correction (after Kumagai and Oba) uses a static permittivity of 13.1.", "Only the nearest neighbours are listed, so longer bonds may be left out."], "caution": "Some of these results are doubtful; see the notes after them.", "values": {"host_band_gap_eV": 1.02, "stable_charges": [0, -1], "transition_levels": [{"charges": "0/-1", "above_valence_band_eV": null, "below_conduction_band_eV": null}]}, "structure": {"cell": {"a": 5.083}, "sites": [["Si", "3c", 0, 0.5, 0.5], ["P", "4e", 0.2274, 0.2274, 0.2274]], "relaxed_in": "r²SCAN", "starting_structure": "a calculated one from the Alexandria database"}, "ground_state": {"method": "r²SCAN", "program": "our DFT code", "energy_above_hull_meV_per_atom": 31, "magnetic_order": "none"}, "notes_on_the_results": {"notes": ["VASP then ran HSE06 on two of the defect's structures and on the perfect cell, with the atoms held. Those are the states that were stable in r²SCAN or might become so, and the hybrid hasn't tested any other charge. The valence-band top is the perfect cell's highest level, moved by r²SCAN's step from its k-point to the true top, and the gap of 1.0 eV is HSE06's by our DFT code.", "A carrier is widely spread in the hybrid. In so small a cell its exchange with itself and the size correction then make its level too deep, so that isn't settled. In our tests such acceptors came out 0.15 to 0.35 eV deeper than measured.", "As the Fermi level rises through the gap, the defect's charge goes from 0 to −1. (0/−1) isn't settled, and came out 0.28 eV above the valence-band top and 0.74 eV below the conduction-band bottom. No positive state was found to be stable in the gap.", "Counting from the valence-band top, the study from r²SCAN's energies, in the same gap, has (0/−1) shallow, about 0.037 eV from the valence-band top by a hydrogen-like model.", "At a charge of −1, it has 4 P at 2.35 Å, where Si had 4 P at 2.27 Å. At a charge of 0, with one unpaired electron and 76% of the atoms' spin on four P, it has 4 P at 2.34 to 2.39 Å, where Si had 4 P at 2.27 Å.", "At a charge of 0 a carrier has a wide orbital, which in so small a cell gains up to 0.12 eV too much by exchange with itself, so it may be bound that much less.", "The remaining notes are on the crystal's structure and ground state.", "At its size, the gap in r²SCAN is typically 20 to 40% too narrow, by our tests, and can be under half the real one."], "on_the_method": {"known_error": "Only two deep acceptors' levels were checked, which were 0.06 and 0.13 eV deeper than measured."}}, "run_times": {"this_property": ["Our DFT code, r²SCAN single point (7 atoms, 5×5×5 k-mesh): 3 s on 4 vCPUs (Intel Xeon 6975P-C).", "Our DFT code, HSE06 single point with band energies (7 atoms, 108 k-points, bands at 2 k-points): 15 s on 16 vCPUs (AMD EPYC).", "Our DFT code, r²SCAN single point with band energies (7 atoms, 128 k-points, bands at 4 k-points): 4 s on 4 vCPUs (AMD EPYC).", "Our DFT code, r²SCAN DFPT Γ-point phonons, permittivity and Born charges with their ground state (7 atoms, 500 k-points, 14×14×14 k-mesh for the density and further k-points of its own for the field's response): 45 s on 16 vCPUs (AMD EPYC).", "pydefect, finite-size charge corrections, 8 runs: 2 to 3 s each on 4 vCPUs (AMD EPYC), summing to 17 s.", "Its runs, timed or not, include those on the perfect crystal, and the semilocal search for the defect's structures."]}}